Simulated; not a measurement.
{"formula": "Fr5IBr4", "space_group": "Immm", "property": "electric field gradients and quadrupole couplings", "method": {"name": "r²SCAN+rVV10", "program": "dft", "known_error": "In our tests on 74 crystals, 83 quadrupole couplings of various elements lay typically 10% from the measured ones, and within 25% four times in five, though small ones can be far off."}, "notes": ["The gradients are for atoms at rest. Vzz is the tensor's principal value of largest size. A coupling is the size of eQVzz/h, for the isotope's tabulated quadrupole moment Q (Stone, IAEA, INDC(NDS)-0833, 2021). A site's number counts its element's sites in the structure's order.", "Spin–orbit coupling is left out, which can move the gradients at and beside I. In our tests it moved some heavy elements' by next to nothing, and Bi's in Bi₂Se₃ by over half.", "We haven't compared a gradient at Fr1, Fr2 and Fr3 with measurement, so the known error doesn't cover it.", "The remaining notes are on the crystal's structure and ground state.", "Nearly all the compounds of Fr from which the hull is built are copies of like elements' compounds, so a missing competing phase is likelier than usual.", "The gap of a halide in r²SCAN+rVV10 is typically 25 to 35% too narrow, by our tests.", "With spin–orbit coupling a gap in r²SCAN+rVV10 is usually too narrow, so it needn't be nearer the real one than the gap without."], "caution": "Some of these results are doubtful; see the notes after them.", "values": {"sites": {"Fr1": {"Vzz_1e21_V_per_m2": -5.45, "asymmetry": 0.34}, "Fr2": {"Vzz_1e21_V_per_m2": 2.98, "asymmetry": 0.81}, "Fr3": {"Vzz_1e21_V_per_m2": -1.87, "asymmetry": 0.67}, "I": {"Vzz_1e21_V_per_m2": -2.39, "asymmetry": 0.97, "isotope": "127I", "quadrupole_coupling_size_MHz": 39.8, "highest_NQR_line_MHz": 10.6}, "Br1": {"Vzz_1e21_V_per_m2": 0.49, "asymmetry": 0.89, "Vzz_axis": "along b (towards a neighbouring Fr)", "isotope": "79Br", "quadrupole_coupling_size_MHz": 3.66, "highest_NQR_line_MHz": 2.06}, "Br2": {"Vzz_1e21_V_per_m2": 0.49, "asymmetry": 0.26, "Vzz_axis": "along b (towards a neighbouring Fr)", "isotope": "79Br", "quadrupole_coupling_size_MHz": 3.64, "highest_NQR_line_MHz": 1.84}}}, "structure": {"cell": {"a": 5.274, "b": 7.478, "c": 26.343}, "sites": [["Fr", "2a", 0, 0, 0], ["Fr", "4i", 0, 0, 0.1977], ["Fr", "4i", 0, 0, 0.3921], ["I", "2d", 0.5, 0, 0.5], ["Br", "4j", 0.5, 0, 0.0999], ["Br", "4j", 0.5, 0, 0.2953]], "relaxed_in": "r²SCAN+rVV10", "starting_structure": "a guess, made by putting other elements into another crystal's structure, with its cell estimated from like compounds, by learned potentials and a fit to DFT's volumes"}, "ground_state": {"method": "r²SCAN+rVV10", "program": "dft", "energy_above_hull_meV_per_atom": 60, "magnetic_order": "none"}, "notes_on_the_results": {"notes": ["By Löwdin's projections, Br1's p orbital along the axis of Vzz holds 1.93 electrons, and the two across it 1.93 each on average; Br2's p orbital along the axis of Vzz holds 1.93 electrons, and the two across it 1.93 each on average. These counts move charge from anions to cations, so they compare only between sites with like neighbours, and to about 0.03 electron. In our tests an imbalance of under 0.2 electron followed the gradient poorly.", "Where the asymmetry is near 1, Vzz's sign and axis say little."]}, "run_times": {"this_property": ["r²SCAN+rVV10 single point with electric field gradients (10 atoms, 80 k-points): 63 s on 4 vCPUs (Intel Xeon).", "r²SCAN+rVV10 single point (10 atoms, 80 k-points): 93 s on 4 vCPUs (Intel Xeon).", "Together these used 10 vCPU-minutes."]}}